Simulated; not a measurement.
{"fragment": "TiCpCl3", "formula": "TiC5H5Cl3", "covered_by": "Si*, 16 in the cell, or 8.8 a nm²", "abbreviations": {"Cp": "cyclopentadienyl, C5H5"}, "face": "C54-TiSi₂(111)", "about": "Part of a network of reactions for the thermal atomic layer deposition of TiSi2 on itself. The slab was cut from the crystal at rev-vdW-DF2's lattice (a = 4.805, b = 8.267, c = 8.541 Å), and is 6.9 Å thick, with its lowest 42% of atoms held and Si outermost. In rev-vdW-DF2 it had the lowest surface energy of 26 endings of 9 low-index faces that aren't polar, each in its smallest cell, at chemical potentials midway between those of the film's equilibria with its two neighbouring solids. In rev-vdW-DF2's tests of this slab with Cl, CO and an adatom, a finer k-mesh than the energies' moved an energy of adsorption by up to 0.01 eV (1.1%), a wider cell (where the site was the same) by 0.006 eV (0.5%), and more held layers by 0.04 eV (3.5%), where the percentages are of those energies' mean size. The film is taken to be this form of the crystal, though it may grow in another, or be amorphous.", "method": "Plane-wave PAW DFT in our DFT code. rev-vdW-DF2 made the structures and vibrations, from starts that learned potentials proposed, and r²SCAN+rVV10, optB88-vdW and RPBE are single points on those structures. optB88-vdW is close kin to rev-vdW-DF2, so their agreement shows little. RPBE has no dispersion, so it binds large fragments too weakly, to the slab and to each other. A star marks what is adsorbed. Energies are electronic, with no zero-point energy unless they say so. PET-MAD ran with D3 dispersion. The slab is Ti32Si64, with its lowest 40 atoms held, in a cell of 1.82 nm² by 27.5 Å, with a dipole correction. Its k-mesh is 2×2 shifted for structures and 2×2 shifted for energies, which are extrapolated from a Gaussian smearing of 0.2 eV. Each energy had a search for lower electronic states. rev-vdW-DF2's also tested for a magnet, and the other methods have spin only where it found one. In a bond or a structure the slab's atoms are marked (s) and the layer's (l), and z is from the slab's highest atom under the layer alone. Atoms count as bonded within 1.22 times the sum of their covalent radii plus 0.1 Å, and hollows of different stacking aren't told apart. Wavenumbers are with the slab held still, so by the reduced mass the stretch of a bond to one of its atoms is too low, by up to about half where that atom is much the lighter. The layer is held still too, so the stretch of a heavy atom's bond to one of its light atoms can be several times too low. The layer serves as the surface. Its atoms stay near their places in the lowest arrangement found in which all touch the slab, and none of the slab's moves by over about 1.8 Å. Each energy is taken against that layer alone. Whatever the equation names is added to the whole layer. Whether such a layer would form, or last at a process's temperature, isn't tested here.", "the_layer_alone_in_rev-vdW-DF2": {"copies_by_their_bonds": {"Si to 2 Si and 1 Ti": 7, "Si to 4 Si and 2 Ti": 5, "Si to 2 Si and 2 Ti": 2, "Si to 3 Si and 2 Ti": 1, "Si to 1 Si and 1 Ti": 1}, "contacts_of_bonding_length_between_copies": {"Si–Si": 14}, "it_rebuilds_the_face": "It moves atoms of the slab by up to about 1.2 Å."}, "known_errors": ["Against 9 binding energies of H, O and small molecules on Ru, Rh and Ir, derived from measurements, the mean absolute error was 0.33 eV (29% of the mean size) in rev-vdW-DF2, 0.49 (43%) in r²SCAN+rVV10, 0.33 (29%) in optB88-vdW and 0.29 (25%) in RPBE. In rev-vdW-DF2, all of them were too strong. RPBE's error is mostly that of NH₃ and two alkanes, which it binds too weakly or not at all. In rev-vdW-DF2, 7 differences between them of over 0.2 eV (0.61 on average) were 25% off, and 100% had the right sign. So rev-vdW-DF2 missed our pass mark (0.2 eV and 25%, with differences under 50% off and 85% right in sign). Trends between faces are barely tested. No measured case had a halogen, a precursor or a large ligand, or was on Mo or a compound.", "In all 26 whole reactions that were checked against tabulated enthalpies (of metal halides, carbonyls and RuO₄), all four methods put the way from the gaseous precursor to the film too far uphill, by a mean 1.6 to 1.9 eV a molecule (47% to 57% of the mean size). Their spread doesn't show this error, and how it's shared among the steps is unknown.", "That check is of clean faces. Among spectators only two values were checked, water's binding among O on Ru and CO's barrier to burning among O on Rh (with 0.44 of a layer, against the measured 0.5), and the mean absolute error was 0.18 eV (20% of the mean size) in rev-vdW-DF2, 0.33 (37%) in r²SCAN+rVV10, 0.18 (21%) in optB88-vdW and 0.27 (30%) in RPBE. These are too few for a pass.", "A lower arrangement may exist. A fragment that is no step's reactant has seldom had such a start.", "Of 161 random states and tops on covered faces, a search twice as long from another seed found one lower by over 0.1 eV for 29 (18%), by 1.12 eV at most, and only a higher one for 25. It found one for 1 of the 2 that had none.", "In 14 random cases with no spin in the narrower cells, VASP's r²SCAN+rVV10 gave the saddles' heights over their two ends within 0.008 eV of this program's on average (1.0% of their mean size), and 0.04 eV at worst."], "search": "The learned potential PET-MAD relaxed 112 starts, and then 96 changes to the lowest. The starts brought the free molecule down onto the layer, so a lower form may lie behind a barrier. Another learned potential relaxed the lowest again, with more starts. DFT relaxed 4 of the proposed structures.", "reaction": "TiCpCl3(g) → TiCpCl3*", "its_energy_eV": {"covered": {"rev-vdW-DF2": -0.68, "r²SCAN+rVV10": -0.68, "optB88-vdW": -0.82, "RPBE": 0.3, "range": "1.12 eV, 181% of their mean size (0.14 eV without RPBE)", "signs": "differ, but only by RPBE's"}, "clean": {"rev-vdW-DF2": -0.59, "r²SCAN+rVV10": -0.59, "optB88-vdW": -0.72, "RPBE": 0.36}}, "rise_from_the_clean_face_eV": {"rev-vdW-DF2": -0.09, "r²SCAN+rVV10": -0.08, "optB88-vdW": -0.1, "RPBE": -0.07, "range": "0.03 eV, of values near zero (0.02 eV without RPBE)", "signs": "agree"}, "in_rev-vdW-DF2": {"bonded": "no bond to the slab", "bonded_on_the_clean_face": "no bond to the slab", "bonds_to_the_slab_Å": "none, and the nearest contact is 3.17 Å", "own_bonds_Å": {"Ti1–C2": 2.37, "Ti1–C4": 2.36, "C2–C4": 1.42, "Ti1–C6": 2.36, "C4–C6": 1.42, "Ti1–C8": 2.36, "C6–C8": 1.42, "Ti1–C10": 2.35, "C2–C10": 1.42, "C8–C10": 1.42, "Ti1–Cl12": 2.25, "Ti1–Cl13": 2.22, "Ti1–Cl14": 2.24}, "bader_charge_e": -0.1, "bader_charges_e": {"Ti1": 1.83, "C2": -0.12, "C4": -0.13, "C6": -0.13, "C8": -0.12, "C10": -0.15, "Cl12": -0.56, "Cl13": -0.53, "Cl14": -0.56}, "work_function_eV": {"the_layer_alone": 4.85, "with_it": 4.75}, "wavenumbers_cm-1": "17 26 29 32 40 40 53 115 118 150 155 156 268 288 318 405 425 442 590 593 809 822 829 829 834 910 911 1011 1015 1057 1059 1128 1253 1361 1363 1428 1433 3099 3136 3142 3150 3160", "structure_Å": "Ti1 0.00 0.00 4.60; C2 -1.83 -1.42 4.13; H3 -2.75 -0.99 3.76; C4 -1.48 -1.61 5.49; H5 -2.09 -1.33 6.35; C6 -0.17 -2.16 5.54; H7 0.39 -2.38 6.44; C8 0.29 -2.31 4.21; H9 1.27 -2.68 3.91; C10 -0.73 -1.84 3.34; H11 -0.65 -1.77 2.25; Cl12 -1.24 1.58 3.60; Cl13 0.36 0.80 6.65; Cl14 1.97 0.23 3.55"}, "notes": ["Some of the clean face's values are from a cell of another width."], "run_times": ["a search for a fragment's layers with the learned potential PET-MAD (136 atoms): 6,369 s on 16 vCPUs (AMD EPYC).", "anneals by molecular dynamics, and relaxations with a learned potential, and not DFT (112 atoms): 98 s on one shared H100.", "relaxations with a learned potential, and not DFT, 2 runs (112 to 126 atoms): 3 to 31 s each on one shared H100.", "rev-vdW-DF2 relaxation of a slab in our DFT code, 8 runs (112 to 126 atoms): 106 to 2,005 s each on 16 vCPUs (AMD EPYC, Intel Xeon).", "rev-vdW-DF2 single point on a slab in our DFT code, with a search for lower electronic states, 4 runs (112 to 126 atoms): 40 to 296 s each on 16 vCPUs (AMD EPYC).", "a search for a fragment's poses with the learned potential PET-MAD (126 atoms): 1,014 s on 16 vCPUs (AMD EPYC).", "r²SCAN+rVV10 single point on a slab in our DFT code, with a search for lower electronic states, 2 runs (112 to 126 atoms): 175 to 178 s each on 16 vCPUs (AMD EPYC, Intel Xeon).", "optB88-vdW single point on a slab in our DFT code, with a search for lower electronic states, 2 runs (112 to 126 atoms): 55 to 102 s each on 16 vCPUs (AMD EPYC).", "RPBE single point on a slab in our DFT code, with a search for lower electronic states, 2 runs (112 to 126 atoms): 42 to 47 s each on 16 vCPUs (AMD EPYC, Intel Xeon).", "rev-vdW-DF2 force constants of an adsorbate by finite differences in our DFT code, 3 runs (126 atoms): 882 to 2,051 s each on 16 vCPUs (AMD EPYC, Intel Xeon)."]}